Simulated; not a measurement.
{"formula": "CuSb(PO4)2", "space_group": "P2_1/m", "property": "altermagnetism and spin splitting", "method": {"name": "r²SCAN", "program": "dft", "known_error": "Its classing of a given order agreed with a second analysis for all 137 antiferromagnets in our tests, so it is as sure as the calculated order and structure."}, "notes": ["These values belong to the calculated collinear order, which may well not be the real one, and another order would have others.", "The values leave out spin–orbit coupling.", "The remaining notes are on the crystal's structure and ground state.", "r²SCAN binds monovalent Cu in oxides too weakly against divalent Cu and the metal, by about 0.1 eV for each Cu atom in our test against measurement. So it makes Cu₂O unstable against CuO and Cu, though the real one is stable.", "r²SCAN can choose the wrong magnetic order, or give one to a crystal that really has none."], "caution": "The crystal's structure or ground state is in some doubt; see the notes after the results.", "structure": {"cell": {"a": 4.844, "b": 6.211, "c": 9.862, "beta": 95.55}, "sites": [["Cu", "2e", 0.1328, 0.25, 0.2084], ["Sb", "2e", 0.4215, 0.25, 0.7051], ["P", "2e", 0.645, 0.25, 0.4067], ["P", "2e", 0.898, 0.25, 0.9026], ["O", "2e", 0.2037, 0.25, 0.8751], ["O", "2e", 0.3304, 0.25, 0.3822], ["O", "2e", 0.7238, 0.25, 0.562], ["O", "2e", 0.8744, 0.25, 0.0534], ["O", "4f", 0.2244, 0.5538, 0.661], ["O", "4f", 0.2698, 0.5601, 0.1729]], "relaxed_in": "r²SCAN", "starting_structure": "a calculated one from the Alexandria database"}, "values": {"is_altermagnet": false, "largest_spin_moment_within_a_sphere_μB": 0.69}, "ground_state": {"method": "r²SCAN", "program": "dft", "energy_above_hull_meV_per_atom": 105, "magnetic_order": "antiferromagnetic"}, "notes_on_the_results": {"notes": ["In the calculated order, spins are opposed in all of the Cu–Cu pairs at 4.84 Å and in half at 5.21 Å. The real crystal's pattern can be another.", "It isn't an altermagnet, since a translation takes one spin's atoms to the other's, which makes the two spins' bands the same at every k-point. None of the orders that were searched is one.", "The remaining notes are on the crystal's structure and ground state.", "In its magnetic order, a distortion strains the crystal by up to 0.2% and shifts atoms by up to 0.04 Å, which is averaged out in the structure that is given.", "The ground state's band edges weren't searched for again with spin–orbit coupling, so its gap with that may be too wide.", "Without a U, the gap in r²SCAN of a compound with moments on an open d shell can be several times too narrow."]}}